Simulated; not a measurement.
{"formula": "MgZn4Ga5", "space_group": "C2/m", "property": "orbital make-up of the electronic states", "method": {"name": "r²SCAN, with Löwdin's projections of the states", "program": "our DFT code", "known_error": "In our tests on 61 crystals, our DFT code and VASP agreed within 0.05 eV on a centre and 1 point on a share nine times in ten, but another choice of orbitals often changes a share by 10 to 60% of itself, and typically moves a centre by 0.1 eV, or by 0.3 for an early metal's d and 0.7 for a metal's p."}, "notes": ["Our DFT code projects the states on free atoms' orbitals, made orthogonal by Löwdin's method, and our own script averages over energy, so counts and shares are approximate.", "A shell's centre is the mean energy of the middle 80% of its filled states, over all its element's atoms, and its marks are the means around their 10% and 90% points. Its count includes its share of the bonds, so a formally empty shell has one too.", "In our tests against measurement (in arXiv:1505.05245 and arXiv:2007.11150), r²SCAN put the d states of Zn and Cd 1.6 to 3.2 eV too high.", "Energies are from the Fermi level, and states are counted down to −17 eV. A shell may have gaps between its marks, so its centre is a mean and needn't be a level. Weight in a distant band can pull a mark far out, and the centre too.", "Densities of states are of both spins, and are converged to about 5%, except beside narrow peaks and in dips. Those at the Fermi level are averaged over about 0.1 eV, so beside a steep edge they take in its tail.", "The rest of the states lies in shells that aren't named, such as most elements' outer s, or in no orbital, as between the atoms. Most metals' empty p shells aren't projected on, so their neighbours' counts and shares take in part of that weight."], "caution": "The crystal's structure or ground state is in some doubt; see the notes after the results.", "values": {"filled_shells": {"Zn 3d": {"electrons_per_atom": 10.0, "centre_eV": -7.91, "lower_mark_eV": -8.3, "upper_mark_eV": -7.5}, "Ga 4s": {"electrons_per_atom": 1.3, "centre_eV": -6.53, "lower_mark_eV": -10.1, "upper_mark_eV": -1.8}, "Ga 4p": {"electrons_per_atom": 2.7, "centre_eV": -3.74, "lower_mark_eV": -8.4, "upper_mark_eV": -0.8}}, "states_at_the_fermi_level_per_eV_per_atom": 0.24, "mean_states_per_eV_per_atom_in_ranges_from_the_fermi_level": {"−1.5 to 0 eV": 0.3, "−0.3 to 0 eV": 0.24, "0 to 0.3 eV": 0.25, "0 to 1.5 eV": 0.32}, "shares_at_the_fermi_level_percent": {"Ga 4p": 56, "Ga 4s": 14, "Zn 3d": 2, "the rest": 28}, "states_at_the_fermi_level_per_eV_per_atom_of_its_element": {"Zn 3d": 0.011, "Ga 4s": 0.069, "Ga 4p": 0.27}}, "structure": {"cell": {"a": 15.985, "b": 4.13, "c": 7.335, "beta": 132.58}, "sites": [["Mg", "2a", 0, 0, 0], ["Zn", "4i", 0.1806, 0, 0.951], ["Zn", "4i", 0.481, 0, 0.2694], ["Ga", "2c", 0, 0, 0.5], ["Ga", "4i", 0.3116, 0, 0.479], ["Ga", "4i", 0.3007, 0, 0.8156]], "relaxed_in": "r²SCAN", "starting_structure": "a calculated one from the Alexandria database"}, "ground_state": {"method": "r²SCAN", "program": "our DFT code", "energy_above_hull_meV_per_atom": 102, "magnetic_order": "none"}, "notes_on_the_results": {"notes": ["Within 1.5 eV of the Fermi level the density of states, per eV and atom and averaged over about 0.1 eV, is highest (0.39) at +1.05 eV. Within 1.5 eV of the Fermi level it is lowest (0.23) at −0.05 eV.", "The remaining notes are on the crystal's structure and ground state.", "The crystal's relaxation moved far from the starting structure."]}, "run_times": {"this_property": ["Our DFT code, r²SCAN single point with density of states (10 atoms, 405 k-points, 2,890-point k-mesh for the density of states): 51 s on 16 vCPUs (AMD EPYC)."]}}